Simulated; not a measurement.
{"formula": "NiCuIn4", "space_group": "I4/mcm", "property": "optical response and colour of a metal", "method": {"name": "r²SCAN", "program": "dft", "known_error": "In our tests on 21 metals, its reflectance near 633 nm missed the measured one by 4 percentage points in the median, but by 19 to 28 in copper, TiN and AuAl₂, and in an earlier test by 38 in VN."}, "notes": ["The spectrum is that of independent particles, without local fields or spin–orbit coupling. The free electrons' damping isn't calculated, but taken as 0.1 eV. The transitions between bands are smeared by 0.1 eV, and their lifetimes, which would smooth peaks and dips, are left out.", "A reflectance is a flat surface's at normal incidence, and the colour is that of its mirror reflection in daylight. They and ε are means over polarisations. The film is free-standing and has that mean ε, and the sunlight is AM1.5G. The sphere is far smaller than the wavelength, and a value for a range is a mean over photon energy. The dip is the lowest clear local minimum from 390 to 750 nm, and its place is only rough.", "The lowest plasmon is taken as the first energy at which ε₁ rises through zero with an ε₂ under 2, or under 5 if that zero is sharp. The strongest peak of energy loss can lie far higher. Over 8 eV ε₁ often grazes zero, so the plasmon can be many eV wide, and another zero could have counted. Its energy hasn't been tested against measurement."], "structure": {"cell": {"a": 6.304, "c": 11.664}, "sites": [["Ni", "4a", 0, 0, 0.25], ["Cu", "4c", 0, 0, 0], ["In", "16l", 0.1824, 0.6824, 0.1306]], "relaxed_in": "r²SCAN", "starting_structure": "a calculated one from the Alexandria database"}, "values": {"unscreened_plasma_energy_of_free_electrons_eV": 6.43, "least_unscreened_plasma_energy_over_polarisations_eV": 6.24, "polarisation_of_plasmon_and_onset": "none, as they are those of the mean ε", "lowest_plasmon_eV": 12.13, "interband_onset_eV": null, "reflectance_percent": {"450 nm": 67, "550 nm": 65, "633 nm": 69, "650 nm": 69}, "permittivity_at_633_nm": {"ε1": -14, "ε2": 25}, "dip_in_reflectance": {"wavelength_nm": 520, "reflectance_percent": 62}, "interband_ε2": {"0.5 eV": 86, "0.75 eV": 46, "1 eV": 36, "1.25 eV": 28, "1.5 eV": 27, "2 eV": 23, "3 eV": 15, "5 eV": 4.5}, "plasmonic_quality_−ε1/ε2_at_633_nm": 0.55, "colour_CIELAB": {"L*": 85, "a*": 4, "b*": -1, "C*": 4}, "sunlight_absorbed_by_an_opaque_piece_percent": 28, "daylight_through_a_10_nm_film_percent": 18, "width_of_hyperbolic_range_eV": 0.0, "absorption_of_a_small_sphere_in_water_um2_per_um3": {"400 to 700 nm": 11, "700 to 1350 nm": 3.6}, "mean_interband_ε2_from_800_to_2500_nm": 40}, "ground_state": {"method": "r²SCAN", "program": "dft", "energy_above_hull_meV_per_atom": 63, "magnetic_order": "none"}, "notes_on_the_results": {"notes": ["The free electrons' plasma energy is 6.43 eV (6.2 across c and 6.8 along c). With the transitions between bands, the lowest plasmon lies at 12.13 eV, where the mean ε₁ rises through zero and ε₂, with the free electrons' part, is 0.47.", "The mean ε₂ of the transitions between bands is already over 1 at 0.3 eV, the lowest energy that is looked at, so no onset is given. A clear window, in which it stays under 1 just above the plasmon, is looked for only where the plasmon lies under 5 eV.", "The absorption of a small sphere of it in water has no strong, clear peak between 0.5 and 5 eV, but rises to 86 μm² per μm³ by 5 eV. The sphere's plasmon needs ε₁ near −3.5 and a small ε₂."]}, "run_times": {"this_property": ["r²SCAN single point with independent-particle optics (12 atoms, 245 k-points, 169 bands, k·p interpolation between the k-points): 2.5 min on 4 vCPUs (Intel Xeon)."]}}